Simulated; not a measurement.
{"formula": "TaB2", "space_group": "P6/mmm", "property": "sound speeds, the Debye temperature, and rough estimates of the thermal conductivity", "method": {"name": "Christoffel's equation for sound, starting from the crystal as relaxed in vdW-DF3-opt2", "program": "VASP 6.6.1", "run_in": "vdW-DF3-opt2", "by_quantity": ["Debye temperature, longitudinal speed of sound, transverse speed of sound: vdW-DF3-opt2, from the elastic constants"], "in_general": "The elastic constants, from strained cells in the ground state's own method, give the speeds and the Debye temperature. Cahill's model gives the conductivity of a glass, and Slack's formula a rough one for the crystal, with no scattering calculated and the anharmonicity guessed from Poisson's ratio. In our test on 51 measured crystals, with r²SCAN's elastic constants, Slack's was typically off by a factor of 2.6, either way. The ground state's own program gives the stresses. Our own scripts fit the elastic constants to them, and apply the published formulas."}, "structure": {"cell": {"a": 3.09, "c": 3.315}, "sites": [["Ta", "1a", 0, 0, 0], ["B", "2d", "1/3", "2/3", 0.5]], "relaxed_in": "vdW-DF3-opt2", "starting_structure": "a measured one from the Crystallography Open Database"}, "values": {"longitudinal_sound_speed_of_a_polycrystal_in_km/s": 6.85, "shear_sound_speed_of_a_polycrystal_in_km/s": 4.02, "Debye_mean_of_the_sound_speeds_in_km/s": 4.44, "highest_sound_speed_in_any_direction_in_km/s": 7.06, "lowest_sound_speed_in_any_direction_in_km/s": 3.49, "acoustic_impedance_of_a_polycrystal_in_MRayl": 84.0, "Debye_temperature_from_the_elastic_constants_in_K": 633, "least_lattice_thermal_conductivity_at_300_K_by_Cahill's_model_in_W/(m_K)": 1.48, "lattice_thermal_conductivity_at_300_K_by_Slack's_formula_in_W/(m_K)": null}, "notes_on_the_results": {"notes": ["Sound, from the elastic constants by VASP's vdW-DF3-opt2: in a polycrystal 6.85 km/s lengthwise and 4.02 in shear, from a bulk modulus of 311 GPa, a shear modulus of 198 GPa and a density of 12.27 g/cm³. Its acoustic impedance is 84.0 MRayl.", "The three waves' speeds in km/s are 7.02, 4.33 and 4.18 along a; 6.02, 4.18 and 4.18 along c. Over all directions they range from 3.49 to 7.06.", "Debye temperature: 633 K, from a mean speed of 4.44 km/s, which is over the single crystal's directions and weights the slowest waves most.", "Cahill's model gives 1.48 W/(m K) at 300 K for the conductivity that its lattice would have as a glass, which is roughly the least that it could have.", "In vdW-DF3-opt2 it is a metal, whose electrons carry and scatter heat, so Slack's estimate is left out."]}, "run_times": {"this_calculation": ["The learned potential PET-OMat, finite-difference Hessian to precondition DFT's relaxation, 4 runs (3 atoms): 1 to 9 s each on 4 vCPUs (AMD EPYC), summing to 20 s.", "VASP, vdW-DF3-opt2 relaxation in a fixed cell for the elastic constants, 4 runs (3 atoms, 12,672 k-points): from 39 s (1 step) to 3.9 min (2 steps) on 16 vCPUs, summing to 9.3 min.", "Together these used 2.5 vCPU-hours."]}}